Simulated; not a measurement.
{"formula": "C6H11N2O4P", "space_group": "P-1", "property": "band gap", "method": {"name": "HSE06, without phonons or spin–orbit coupling, but for the values that name the coupling", "program": "dft", "known_error": "In our tests on crystals of molecules or rare-gas atoms, HSE06's gap was 2 to 4.6 eV narrower than our G₀W₀'s and 3.8 narrower than one measured band gap, though 0.3 above one edge of absorption."}, "notes": ["HSE06's band edges were sought on its k-mesh, at points where the ground state's bands lie at or near their edges, and where its own levels pointed to a narrower gap. So a place that symmetry doesn't fix is usually taken from those bands, and is only rough.", "Coordinates of k are in the reciprocal axes of the conventional cell."], "caution": "The crystal's structure or ground state is in some doubt; see the notes after the results.", "values": {"band_gap_eV": 4.86, "gap_type": "indirect", "valence_top_at": "zone-boundary point k = (0.5, −0.5, 0)", "conduction_bottom_at": "Γ", "least_direct_gap_eV": 5.06, "least_direct_gap_at": "near k = (−0.49, 0.24, 0.38)", "band_gap_with_spin_orbit_eV": 4.86}, "structure": {"cell": {"a": 4.421, "b": 9.613, "c": 10.257, "alpha": 92.02, "beta": 90.14, "gamma": 101.44}, "sites": [["C", "2i", 0.0603, 0.3153, 0.0073], ["C", "2i", 0.0714, 0.1875, 0.2438], ["C", "2i", 0.1044, 0.8846, 0.8591], ["C", "2i", 0.1114, 0.821, 0.9781], ["C", "2i", 0.2352, 0.3871, 0.1101], ["C", "2i", 0.2442, 0.3245, 0.2306], ["H", "2i", 0.0388, 0.0074, 0.3509], ["H", "2i", 0.1242, 0.8611, 0.5766], ["H", "2i", 0.0569, 0.3662, 0.9149], ["H", "2i", 0.1661, 0.5166, 0.3753], ["H", "2i", 0.2322, 0.9917, 0.8456], ["H", "2i", 0.2471, 0.8766, 0.0588], ["H", "2i", 0.2604, 0.1501, 0.4251], ["H", "2i", 0.3652, 0.4943, 0.0997], ["H", "2i", 0.2976, 0.2283, 0.7239], ["H", "2i", 0.4109, 0.5229, 0.6925], ["H", "2i", 0.4762, 0.3453, 0.4066], ["P", "2i", 0.2391, 0.7457, 0.3601], ["O", "2i", -0.0199, 0.1623, 0.6842], ["O", "2i", 0.0352, 0.592, 0.374], ["O", "2i", 0.3994, 0.7999, 0.4883], ["O", "2i", 0.4776, 0.7282, 0.2517], ["N", "2i", 0.0623, 0.1176, 0.3681], ["N", "2i", 0.4045, 0.404, 0.3361]], "relaxed_in": "r²SCAN+rVV10", "starting_structure": "a measured one from the Crystallography Open Database"}, "ground_state": {"method": "r²SCAN+rVV10", "program": "dft", "energy_above_hull_meV_per_atom": 125, "band_gap_eV": 4.05, "magnetic_order": "none"}, "notes_on_the_results": {"notes": ["Spin–orbit coupling doesn't change the gap in r²SCAN on this structure, and so is taken not to change HSE06's.", "The remaining notes are on the crystal's structure and ground state.", "The crystal's relaxation moved far from the starting structure.", "Its volume ends 8% smaller than in the measured structure from which it began. The calculation leaves out thermal and zero-point expansion.", "Another structure of this formula, in space group Pnma, made of separate C₆H₉N₂ and H₂PO₄ groups whose atoms are bonded differently, lies 7 meV per atom below the crystal."]}, "run_times": {"this_property": ["HSE06 single point with band energies (48 atoms, 20 k-points, bands at 10 k-points): 40 s on 16 vCPUs (Intel Xeon).", "r²SCAN single point, 2 runs (48 atoms): 3 s (20 k-points) and 24 s (96 k-points) on 16 vCPUs.", "r²SCAN single point with band energies, 3 runs (48 atoms, 20 k-points): from 9 s (bands at 15 k-points) to 14 s (bands at 46 k-points) on 16 vCPUs (Intel Xeon), summing to 35 s.", "r²SCAN+SOC single point with band energies (48 atoms, 20 k-points, with a search for the band edges over many further k-points): 27 s on 16 vCPUs (Intel Xeon).", "Together these used 34 vCPU-minutes.", "Of these, the runs added for a study of the band edges with spin–orbit coupling (methods run: r²SCAN, r²SCAN+SOC) used 24 vCPU-minutes.", "A calculation may also rest on runs that weren't added for it."]}}